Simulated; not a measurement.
{"formula": "NiRh2B2", "space_group": "C2/c", "property": "Bader charges", "method": {"name": "r²SCAN, with Bader's analysis of the density", "program": "our DFT code", "known_error": "In our tests on over 100 crystals, our DFT code's and VASP's mean charges of an element differed by 0.01 e in the median, and by about 0.3 e at most, in perchlorates, where our DFT code's match a calculation with all the electrons."}, "notes": ["A Bader charge is not an oxidation state: in a salt it's usually smaller, and in an alloy it also counts how the atoms share the space.", "Our own script averages the atoms' charges, and gives any maximum of the density on a bond between two like atoms of a non-metal or metalloid to those atoms.", "Electrons between the atoms, as in an electride, count as an atom's unless the density has a maximum there."], "values": {"mean_charges_e": {"Ni": 0.09, "Rh": -0.05, "B": 0.0}, "mean_basin_volumes_Å3": {"Ni": 9.5, "Rh": 13.7, "B": 6.5}}, "structure": {"cell": {"a": 7.879, "b": 4.836, "c": 5.42, "beta": 104.75}, "sites": [["Ni", "4e", 0, 0.073, 0.25], ["Rh", "8f", 0.157, 0.3879, 0.6519], ["B", "8f", 0.1383, 0.1995, 0.0033]], "relaxed_in": "r²SCAN", "starting_structure": "a calculated one from the Alexandria database"}, "ground_state": {"method": "r²SCAN", "program": "our DFT code", "energy_above_hull_meV_per_atom": 58, "magnetic_order": "none"}, "run_times": {"this_property": ["Our DFT code, r²SCAN single point with Bader charges (10 atoms, 972 k-points): 15 s on 16 vCPUs (AMD EPYC)."]}}